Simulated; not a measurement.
{"formula": "BeCN2", "space_group": "I-4m2", "property": "point defect", "of": {"defect": "Cu on Be's site"}, "method": {"name": "r²SCAN supercell at one k-point, searched from several starting structures in PBEsol, relaxed in VASP, given its energies by single points in our DFT code, corrected for its size, and set against HSE06's band edges", "program": "VASP 6.6.1 for the supercells' structures, with our DFT code for their energies, our DFT code for the band edges and the permittivity, and pydefect 0.10.1 for the correction", "known_error": "Twenty-nine levels of Ti to Cu, nearly all in tetrahedral semiconductors, were 0.2 eV from measured ones on average, but both in gaps of over 3.5 eV were 0.8 too high; formation energies were 0.5 eV off for Schottky and Frenkel pairs, nearly all in halides, and a like calculation of neutral oxygen vacancies was 0.8 eV off. All those tests but the oxygen vacancies' had VASP's energies for the supercells, and not our DFT code's. The cells weren't relaxed again in our DFT code, which would usually change the energies only slightly. A capture's relaxation and emission peak are more sensitive to that."}, "notes": ["Charges from +1 to −3 were calculated, in a supercell of 80 atoms whose images lie 9.5 Å apart. There, at one mean-value k-point, away from Γ, VASP relaxed 15 defect structures with PBEsol, and then, with r²SCAN, the best at each charge that the defect held. A relaxation stops, often at its first step in the second functional, once it is predicted to gain under 4 meV more in the first or 8 meV in the second, and that gain is counted. One that runs out of steps may have up to 50 meV left. The size correction (after Kumagai and Oba) uses a static permittivity of 4.4 to 10.4 by axis.", "Where Cu has a partly filled d or f shell, its levels are less sure, since r²SCAN misplaces such a shell.", "The remaining notes are on the crystal's structure and ground state.", "The gap in r²SCAN is typically 20 to 30% too narrow, by our tests."], "caution": "Some of these results are doubtful; see the notes after them.", "structure": {"cell": {"a": 2.97, "c": 8.571}, "sites": [["Be", "2a", 0, 0, 0], ["C", "2c", 0, 0.5, 0.25], ["N", "4f", 0, 0.5, 0.1076]], "relaxed_in": "r²SCAN", "starting_structure": "a calculated one from the Alexandria database"}, "values": {"host_band_gap_eV": 5.01, "stable_charges": [1, 0, -1], "transition_levels": [{"charges": "+1/0", "above_valence_band_eV": 0.36, "below_conduction_band_eV": 4.65}, {"charges": "0/-1", "above_valence_band_eV": 1.72, "below_conduction_band_eV": 3.29}], "formation_energy_with_fermi_level_at_valence_band_top_eV": {"+1": 1.5, "0": 1.86, "-1": 3.58}, "formation_energy_with_fermi_level_in_mid_gap_eV": 1.07, "growth_for_these_energies": {"chemical_potentials_from_elements_at_0_K_eV": {"Cu": 0.0, "Be": -1.97}, "in_equilibrium_with": ["elemental C", "elemental Cu", "solid Be₃N₂ from the Materials Project"]}, "unpaired_electrons": {"+1": 2, "0": 1, "-1": 0}, "capture_of_a_carrier": {"charge_before": 0, "captures": "electron", "zero_phonon_line_eV": 3.29, "relaxation_energy_eV": 0.48, "mean_phonon_energy_meV": 92, "huang_rhys_factor": null, "classical_barrier_to_nonradiative_capture_eV": null, "emission_peak_if_radiative_eV": 2.81, "emission_width_at_300_K_eV": 0.51}}, "ground_state": {"method": "r²SCAN", "program": "our DFT code", "energy_above_hull_meV_per_atom": 57, "magnetic_order": "none"}, "notes_on_the_results": {"notes": ["Aligned by the mean electrostatic potential, HSE06's valence-band top lies 0.53 eV below r²SCAN's, and its conduction-band bottom 0.35 eV above r²SCAN's, whose gap is 4.12 eV with the supercell's settings. Unless it is said below, a deep level stays put while those edges move, so its depth changes by that edge's shift.", "The formation energies and levels are from single points in our DFT code with r²SCAN, at the same k-point, on the structures that VASP relaxed: the perfect cell's and the defect's at charges of +1, 0 and −1. The elements' energies are our DFT code's too, as the chemical potentials are. The structures, the spins, the orbitals that decide which states count and the relaxation that follows a capture are VASP's. So are r²SCAN's own gap and band edges above, and the energy by which the perfect crystal traps a carrier, which therefore compares only roughly with the energies here.", "At a charge of −1, it has 4 N at 2.04 Å, where Be had 4 N at 1.75 Å. At a charge of 0, with one unpaired electron and 47% of the atoms' spin on one Cu, it has 4 N at 1.98 Å, where Be had 4 N at 1.75 Å. At a charge of +1, with two unpaired electrons, it has 4 N at 1.95 Å, where Be had 4 N at 1.75 Å.", "By these energies the crystal can't form from N₂ at 1000 K and 1 bar (−1.03 eV for N), so the growth that needs the least of that gas is taken, whether or not it is the best.", "At a charge of 0 the defect can capture an electron from the conduction-band bottom, which frees 3.29 eV. The atoms then move, by 1.2 amu^½ Å in mass-weighted distance, and give 0.48 eV to phonons, so the emission peaks at 2.81 eV. Of that relaxation, 0.25 eV is the correction for the cell's size, mostly for the ions' polarisation beyond it. The motion and its forces are only those within the cell. By the forces that set off that motion, the phonons' mean energy is 92 meV. That makes the band 0.50 eV wide at half its height in the cold, and 0.51 eV at 300 K. The classical barrier to capture and the Huang–Rhys factor are too sensitive to the small forces that were left on the initial structure to be given. Any error in HSE06's gap passes into these energies. Stiff modes rule the phonons' mean energy, so a Huang–Rhys factor made from it would be a lower bound. This isn't the light of a transition within Cu's own d or f shells, which wasn't calculated. The electron is taken from its band's edge, though by this method it first traps itself in this crystal, by perhaps 0.74 eV, which would lower the zero-phonon line by as much. In our tests in GaN, this method's emission peaks were 0.15 to 0.9 eV too low.", "With the Fermi level less than 1.43 eV below the conduction-band bottom its energy is below zero, so it would form until it had pushed the Fermi level back.", "The level (+1/0) lies inside r²SCAN's own valence band, and would leave the gap if it moved with that edge to HSE06's. Each charge's spin was chosen at a k-point that splits degenerate levels, and in PBEsol unless another came close there, so a higher one may be the true one. Only the nearest neighbours are listed, so longer bonds may be left out. HSE06 often makes so wide a gap too narrow, by a few tenths of an eV or, in the widest, by over 2 eV, so levels may lie further from one edge or both than is given, and one just inside the true gap may be missed. The edges' error also passes into the formation energies of charged states, and of those with a shallow or localised carrier.", "The remaining notes are on the crystal's structure and ground state.", "The crystal lies 57 meV per atom above another structure of this formula, one from our own calculations in space group Cmc2_1."]}, "run_times": {"this_property": ["Our DFT code, r²SCAN single point (4 atoms, 243 k-points): 4 s on 4 vCPUs (AMD EPYC).", "Our DFT code, HSE06 single point with band energies (4 atoms, 147 k-points, bands at 4 k-points): 41 s on 16 vCPUs (AMD EPYC).", "Our DFT code, r²SCAN single point with band energies (4 atoms, 512 k-points, bands at 4 k-points): 4 s on 4 vCPUs (AMD EPYC).", "Our DFT code, r²SCAN DFPT Γ-point phonons, permittivity and Born charges with their ground state (4 atoms, 243 k-points, further k-points of its own for the field's response): 11 s on 4 vCPUs (AMD EPYC).", "pydefect, finite-size charge corrections, 17 runs: 4 to 8 s each on 4 vCPUs (AMD EPYC), summing to 1.9 min.", "Our DFT code, r²SCAN single point, 4 runs (80 atoms, 1 k-point): from 12 s (charged cell) to 43 s (spin-polarised, charged cell) on 4 vCPUs (Intel Xeon), summing to 1.8 min.", "Its runs, timed or not, include those on the perfect crystal, and any on an element, but not those behind its hull of competing phases."]}}